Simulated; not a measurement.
{"formula": "Pd3RhO6", "space_group": "Cmmm", "property": "relaxed structure and formation energy", "method": {"name": "r²SCAN", "program": "dft", "known_error": "On oxides and halides in our tests, it missed measured formation enthalpies by 0.07 eV per atom and volumes by 1% on average. Its competing phases and elements may have used any of our builds. Put on one zero, their energies agreed within 0.13 meV per atom in nine of ten, but about one magnetic run in fifty ended in another state."}, "notes": ["A learned potential took the relaxation's first steps, and DFT finished it. No distortion of lower symmetry was looked for, except any that an order of spins or orbitals brings, so the crystal may be unstable against one.", "The hull is built from a list of measured and predicted phases of these elements, in the same method. Most of those were relaxed by a learned potential and then loosely by DFT, which in a few left the potential's cell as it was.", "In our tests the cohesive energies of 22 transition metals missed by 0.4 eV per atom on average, and a compound carries its elements' errors in proportion.", "The states at the Fermi level are averaged over about 0.1 eV.", "A label such as Pd1 counts that element's sites, in the structure's order.", "The formation energy is relative to fcc Pd (ferromagnetic in r²SCAN, unlike the real metal; the moments lower that metal by about 10 meV per Pd atom), fcc Rh and O₂ molecules.", "Our list of phases has no other structure of this formula, so none was compared.", "Without a U, r²SCAN can turn an insulating oxide or halide with moments into a metal.", "The calculation leaves out spin–orbit coupling, which is strong on Rh, and can change or remove the moments, and with them the order and any gap.", "r²SCAN can give a metal moments that are too large, or that the real one lacks, and can choose the wrong order."], "structure": {"cell": {"a": 7.316, "b": 10.004, "c": 3.08}, "sites": [["Pd", "2a", 0, 0, 0], ["Pd", "4f", 0.25, 0.25, 0.5], ["Rh", "2b", 0.5, 0, 0], ["O", "4j", 0, 0.3651, 0.5], ["O", "8p", 0.2046, 0.1261, 0]], "relaxed_in": "r²SCAN", "before_relaxation": {"source": "a calculated one from the Alexandria database", "space_group": "Cmmm", "cell": {"a": 7.364, "b": 10.157, "c": 3.147}, "sites": [["Pd", "2a", 0, 0, 0], ["Pd", "4f", 0.25, 0.25, 0.5], ["Rh", "2b", 0.5, 0, 0], ["O", "4j", 0, 0.3699, 0.5], ["O", "8p", 0.2092, 0.1246, 0]]}}, "values": {"formation_energy_eV_per_atom": -0.558, "energy_above_hull_meV_per_atom": 101, "cohesive_energy_eV_per_atom": 4.04, "band_gap_eV": 0.0, "states_at_fermi_level_per_eV_per_atom": 0.29, "unenhanced_sommerfeld_coefficient_mJ_per_K2_per_mol_of_atoms": 0.68, "density_g_per_cm3": 7.63, "volume_Å3_per_atom": 11.27, "magnetic_order": "antiferromagnetic", "kind_of_order_is_decided_in_this_method": true, "net_moment_μB_per_formula_unit": 0.0, "dimensions_of_bonding": 3, "is_polar": false, "nearest_neighbours_Å": {"Pd–O": 1.96, "Rh–O": 2.05}, "neighbours": {"Pd1": "4 O at 1.96 Å and 2 Pd at 3.08 Å [PdO₄ square, angles 80 to 100°]", "Pd2": "6 O (4 at 2.00 and 2 at 2.16 Å) [PdO₆ octahedron, angles 79 to 101°]", "Rh": "8 O (4 at 2.05 and 4 at 2.50 Å) [distorted RhO₈ cube]", "O1": "2 Rh at 2.05 Å and 2 Pd at 2.16 Å", "O2": "3 Pd (1 at 1.96 and 2 at 2.00 Å) and 1 Rh at 2.50 Å"}, "shortest_distances_of_other_pairs_Å": {"Rh–Rh": 3.08, "Pd–Rh": 3.46}, "lowest_mixture_of_other_formulas": [{"formula": "Pd2O3", "space_group": "Cmmm", "share_of_atoms": 0.5, "formation_energy_eV_per_atom": -0.51, "structure_is_from": "OQMD"}, {"formula": "RhO2", "space_group": "P4_2/mnm", "share_of_atoms": 0.3, "formation_energy_eV_per_atom": -0.956, "structure_is_from": "the Materials Project"}, {"formula": "PdO", "space_group": "P4_2/mmc", "share_of_atoms": 0.2, "formation_energy_eV_per_atom": -0.586, "structure_is_from": "the Materials Project"}], "energy_above_that_mixture_meV_per_atom": 101}, "notes_on_the_results": {"notes": ["Through its 4 O, Pd1 shares edges with 2 Rh, and corners with 8 Pd (Pd–O–Pd 122°). Through its 6 O, Pd2 shares edges with 2 Pd and 4 Rh, and corners with 6 Pd (Pd–O–Pd 116 to 122°). Through its 8 O, Rh shares edges with 10 Pd and 2 Rh.", "It has no gap, as the valence and conduction bands overlap, by at least 0.32 eV."]}, "run_times": {"relaxation_and_ground_state": ["The learned potential PET-MAD, first guess at the structure, which DFT may not use (10 atoms): 15 s on 4 vCPUs (AMD EPYC).", "r²SCAN single point, 10 runs (10 atoms): from 10 s (288 k-points, light settings) to 24 s (288 k-points, spin-polarised, light settings) on 4 vCPUs (AMD EPYC), summing to 2.7 min.", "r²SCAN single point, 7 runs (spin-polarised): from 9 s (20 atoms, 144 k-points, light settings) to 32 s (20 atoms, 392 k-points) on 16 vCPUs (AMD EPYC), summing to 1.9 min.", "r²SCAN relaxation, 5 runs (spin-polarised): from 14 s (10 atoms, 300 k-points, 5 steps) to 29 s (20 atoms, 150 k-points, 6 steps) on 16 vCPUs (AMD EPYC), summing to 1.8 min.", "r²SCAN single point with band energies, 3 runs (20 atoms, 392 k-points, spin-polarised): from 18 s (bands at 8 k-points) to 48 s (bands at 197 k-points) on 16 vCPUs (AMD EPYC), summing to 97 s.", "Together these used 97 vCPU-minutes."]}}